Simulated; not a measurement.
{"formula": "Sr3CdF8", "space_group": "I4/mmm", "property": "band gap", "method": {"name": "HSE06, without phonons or spin–orbit coupling, but for the values that name the coupling", "program": "dft"}, "notes": ["HSE06's band edges were sought on its k-mesh, at points where the ground state's bands lie at or near their edges, and where its own levels pointed to a narrower gap. So a place that symmetry doesn't fix is usually taken from those bands, and is only rough.", "Coordinates of k are in the reciprocal axes of the conventional cell."], "structure": {"cell": {"a": 5.693, "c": 11.364}, "sites": [["Sr", "2a", 0, 0, 0], ["Sr", "4d", 0, 0.5, 0.25], ["Cd", "2b", 0, 0, 0.5], ["F", "16m", 0.2419, 0.2419, 0.3785]], "relaxed_in": "r²SCAN", "starting_structure": "a calculated one from the Alexandria database"}, "values": {"band_gap_eV": 7.3, "gap_type": "indirect", "valence_top_at": "near k = (0, 0, 0.61)", "conduction_bottom_at": "Γ", "least_direct_gap_eV": 7.37, "least_direct_gap_at": "Γ", "band_gap_with_spin_orbit_eV": 7.29}, "ground_state": {"method": "r²SCAN", "program": "dft", "energy_above_hull_meV_per_atom": 17, "band_gap_eV": 5.88, "magnetic_order": "none"}, "notes_on_the_results": {"notes": ["The gap with spin–orbit coupling is HSE06's, less the 0.01 eV that the coupling takes from the gap in r²SCAN on this structure."], "on_the_method": {"known_error": "In our tests on 19 halides to which it gave over 6 eV, HSE06 was 2 eV narrower than the measured gap on average."}}, "run_times": {"this_property": ["HSE06 single point with band energies (12 atoms, 32 k-points, bands at 4 k-points): 18 s on 16 vCPUs (Intel Xeon).", "r²SCAN+SOC single point with band energies (12 atoms, 75 k-points, with a search for the band edges over many further k-points): 12 s on 16 vCPUs (Intel Xeon).", "Together these used 8.0 vCPU-minutes.", "Of these, the runs added for a study of the band edges with spin–orbit coupling (methods run: r²SCAN+SOC) used 3.2 vCPU-minutes.", "A calculation may also rest on runs that weren't added for it."]}}